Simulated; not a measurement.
{"formula": "C6H12ClNO2", "space_group": "P2_1", "property": "orbital make-up of the electronic states", "method": {"name": "r²SCAN+rVV10, with Löwdin's projections of the states", "program": "our DFT code", "known_error": "In our tests on 61 crystals, our DFT code and VASP agreed within 0.05 eV on a centre and 1 point on a share nine times in ten, but another choice of orbitals often changes a share by 10 to 60% of itself, and typically moves a centre by 0.1 eV, or by 0.3 for an early metal's d and 0.7 for a metal's p."}, "notes": ["Our DFT code projects the states on free atoms' orbitals, made orthogonal by Löwdin's method, and our own script averages over energy, so counts and shares are approximate.", "A shell's centre is the mean energy of the middle 80% of its filled states, over all its element's atoms, and its marks are the means around their 10% and 90% points. Its count includes its share of the bonds, so a formally empty shell has one too.", "Energies are from the valence-band top, and states are counted down to −12 eV. A shell may have gaps between its marks, so its centre is a mean and needn't be a level. Weight in a distant band can pull a mark far out, and the centre too.", "The shares of the highest filled and the lowest empty state are means over any states that are degenerate with them. Those within 0.3 eV can differ, since a flatter band nearby can outweigh that state.", "The rest of the states lies in shells that aren't named, such as most elements' outer s, or in no orbital, as between the atoms.", "The remaining notes are on the crystal's structure and ground state.", "In a crystal of molecules, the gap in r²SCAN+rVV10 was typically 35 to 45% narrower than by G₀W₀ in our tests."], "caution": "Some of these results are doubtful; see the notes after them.", "values": {"filled_shells": {"C 2p": {"electrons_per_atom": 2.8, "centre_eV": -4.37, "lower_mark_eV": -8.8, "upper_mark_eV": -1.8}, "H 1s": {"electrons_per_atom": 0.7, "centre_eV": -4.87, "lower_mark_eV": -10.0, "upper_mark_eV": -1.9}, "O 2p": {"electrons_per_atom": 4.7, "centre_eV": -3.42, "lower_mark_eV": -7.8, "upper_mark_eV": -0.4}, "N 2p": {"electrons_per_atom": 3.7, "centre_eV": -6.8, "lower_mark_eV": -10.3, "upper_mark_eV": -3.0}, "Cl 3p": {"electrons_per_atom": 5.7, "centre_eV": -0.41, "lower_mark_eV": -1.5, "upper_mark_eV": -0.1}}, "shares_within_0.3_eV_of_the_valence_band_top_percent": {"Cl 3p": 56, "O 2p": 29, "C 2p": 9, "N 2p": 2, "H 1s": 2, "the rest": 2}, "shares_within_0.3_eV_of_the_conduction_band_bottom_percent": {"C 2p": 51, "O 2p": 32, "H 1s": 7, "the rest": 9}, "shares_of_the_highest_filled_state_percent": {"Cl 3p": 59, "O 2p": 23, "C 2p": 11, "H 1s": 3, "N 2p": 3, "the rest": 2}, "shares_of_the_lowest_empty_state_percent": {"C 2p": 52, "O 2p": 31, "H 1s": 6, "the rest": 10}}, "structure": {"cell": {"a": 7.132, "b": 6.982, "c": 7.729, "beta": 98.06}, "sites": [["C", "2a", 0.0353, 0, 0.2646], ["C", "2a", 0.0629, 0.5483, 0.5777], ["C", "2a", 0.0899, 0.5514, 0.9039], ["C", "2a", 0.2527, 0.4432, 0.5922], ["C", "2a", 0.3477, 0.4701, 0.4311], ["C", "2a", 0.3796, 0.4965, 0.7601], ["H", "2a", 0.0242, 0.0105, 0.5451], ["H", "2a", 0.0298, 0.5073, 0.0194], ["H", "2a", 0.071, 0.847, 0.2653], ["H", "2a", 0.0894, 0.7029, 0.5752], ["H", "2a", 0.118, 0.7052, 0.9106], ["H", "2a", 0.1677, 0.0794, 0.2691], ["H", "2a", 0.2242, 0.2886, 0.5961], ["H", "2a", 0.2636, 0.3073, 0.9177], ["H", "2a", 0.3644, 0.4927, 0.0257], ["H", "2a", 0.4147, 0.6488, 0.7643], ["H", "2a", 0.4142, 1.003, 0.6494], ["H", "2a", 0.4898, 0.9137, 0.2208], ["O", "2a", 0.2609, 0.465, 0.284], ["O", "2a", 0.466, 0.9943, 0.535], ["N", "2a", 0.2784, 0.4554, 0.9123], ["Cl", "2a", 0.3078, 0.0143, 0.8697]], "relaxed_in": "r²SCAN+rVV10", "starting_structure": "a measured one from the Crystallography Open Database"}, "ground_state": {"method": "r²SCAN+rVV10", "program": "our DFT code", "energy_above_hull_meV_per_atom": 109, "magnetic_order": "none"}, "notes_on_the_results": {"notes": ["What a shell has below the lowest energy that is counted, as in the 2s bands of N, O and F, is left out, so its count can be short. That limit may run through a band here, so the marks and centres of N 2p may depend on it.", "The remaining notes are on the crystal's structure and ground state.", "Its volume ends 5% smaller than in the measured structure from which it began. The calculation leaves out thermal and zero-point expansion."]}, "run_times": {"this_property": ["Our DFT code, r²SCAN+rVV10 single point with density of states (44 atoms, 4×4×4 k-mesh, 8×8×8 k-mesh for the density of states): 99 s on 16 vCPUs (AMD EPYC)."]}}